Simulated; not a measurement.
{"formula": "NbVW", "space_group": "Cmme", "property": "electric field gradients and quadrupole couplings", "method": {"name": "r²SCAN", "program": "dft", "known_error": "In our tests on 74 crystals, 83 quadrupole couplings of various elements lay typically 10% from the measured ones, and within 25% four times in five, though small ones can be far off."}, "notes": ["The gradients are for atoms at rest. Vzz is the tensor's principal value of largest size. A coupling is the size of eQVzz/h, for the isotope's tabulated quadrupole moment Q (Stone, IAEA, INDC(NDS)-0833, 2021).", "Spin–orbit coupling is left out, which can move the gradients at and beside W. In our tests it moved some heavy elements' by next to nothing, and Bi's in Bi₂Se₃ by over half.", "We haven't compared a gradient at W with measurement, so the known error doesn't cover it."], "caution": "Some of these results are doubtful; see the notes after them.", "values": {"sites": {"Nb": {"Vzz_1e21_V_per_m2": -5.41, "asymmetry": 0.93, "Vzz_axis": "along c", "isotope": "93Nb", "quadrupole_coupling_size_MHz": 41.9, "highest_NQR_line_MHz": 6.46}, "V": {"Vzz_1e21_V_per_m2": 0.41, "asymmetry": 0.3, "isotope": "51V", "quadrupole_coupling_size_MHz": 0.514, "highest_NQR_line_MHz": 0.109}, "W": {"Vzz_1e21_V_per_m2": 10.8, "asymmetry": 0.82}}}, "structure": {"cell": {"a": 3.163, "b": 4.483, "c": 13.262}, "sites": [["Nb", "4g", 0, 0.25, 0.0937], ["V", "4g", 0, 0.25, 0.4264], ["W", "4g", 0, 0.25, 0.7307]], "relaxed_in": "r²SCAN", "starting_structure": "a calculated one from the Alexandria database"}, "ground_state": {"method": "r²SCAN", "program": "dft", "energy_above_hull_meV_per_atom": 62, "magnetic_order": "none"}, "notes_on_the_results": {"notes": ["By Löwdin's projections, Nb's d orbitals hold 4.41 electrons, and dxy + dx²−y² − (dxz + dyz)/2 − dz² is +0.10, with z along the axis of Vzz. These counts move charge from anions to cations, so they compare only between sites with like neighbours, and to about 0.03 electron. A positive imbalance makes Vzz more positive, but uneven p orbitals, which aren't counted, often outweigh it.", "At V and W, a coarser mesh of k-points may change the gradient by up to a quarter, or by 0.04 × 10²¹ V/m² where it is small.", "Where the asymmetry is near 1, Vzz's sign and axis say little.", "The remaining notes are on the crystal's structure and ground state.", "Another structure of this formula, one built by analogy with a form of NbVCr, in space group Imma, lies 49 meV per atom below the crystal."]}, "run_times": {"this_property": ["r²SCAN single point with electric field gradients (6 atoms, 4,500 k-points): 23 s on 16 vCPUs (Intel Xeon).", "r²SCAN single point with electric field gradients (6 atoms, 2,048 k-points): 57 s on 4 vCPUs (Intel Xeon).", "r²SCAN single point (6 atoms, 972 k-points): 35 s on 4 vCPUs (Intel Xeon).", "Together these used 12 vCPU-minutes."]}}